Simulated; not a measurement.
{"formula": "SrCrIrO6", "space_group": "P312", "property": "dielectric response", "method": {"name": "r²SCAN+U (U = 1 eV on Cr) finite displacements for the vibrations and the Born charges, by forces and Berry phases, and HSE06 perturbation theory for the electronic permittivity, at 0 K, in its magnetic order and averaged over that order's domains", "program": "dft", "known_error": "In our tests of this method on magnetic insulators in which HSE06 gave a value, most of them with a U, the electronic permittivity was typically 5% from the measured one (12 crystals, whose mean errors reached 10%), and the static one typically 7% (15, many measured at room temperature, whose mean errors reached 21%), but no tested crystal had a moment on a 4d or 5d metal."}, "notes": ["Perturbation theory here doesn't take r²SCAN with spin, so the electronic permittivity is HSE06's, on the same structure.", "The indices and the reflectance, at normal incidence, hold well below the gap and above the vibrations, and the polarisability is by Clausius and Mossotti's relation. A single permittivity is a mean over directions, and the single index and the reflectance follow from the mean electronic permittivity. The principal indices are listed lowest first, and the birefringence is their spread.", "Tensors have x along a and y in the plane of a and b, and a Born tensor is that of the atom at its site's listed position, with a row for each direction of the field.", "The listed frequencies are harmonic, at Γ and transverse, with each degenerate set given once. Stability away from Γ wasn't calculated.", "The static permittivity is for a cell that keeps its shape, so it leaves out any part from a piezoelectric strain.", "The values leave out spin–orbit coupling.", "The remaining notes are on the crystal's structure and ground state.", "The magnetic orders were compared without spin–orbit coupling, which is strong on Ir, and can change which is lowest.", "r²SCAN can choose the wrong magnetic order, or give one to a crystal that really has none."], "caution": "Some of these results are doubtful; see the notes after them.", "structure": {"cell": {"a": 5.106, "c": 5.336}, "sites": [["Sr", "1a", 0, 0, 0], ["Cr", "1d", "1/3", "2/3", 0.5], ["Ir", "1f", "2/3", "1/3", 0.5], ["O", "6l", 0.3767, -0.005, 0.6964]], "relaxed_in": "r²SCAN", "starting_structure": "a calculated one from the Alexandria database"}, "values": {"static_permittivity": 13.0, "electronic_permittivity": 6.26, "ionic_permittivity": 6.78, "refractive_index": 2.5, "principal_refractive_indices": [1.888, 2.757, 2.757], "birefringence": 0.869, "reflectance_below_the_gap": 0.184, "electronic_polarisability_Å3_per_formula_unit": 18.4, "static_permittivity_tensor": [[15.3, 0, 0], [0, 15.3, 0], [0, 0, 8.42]], "electronic_permittivity_tensor": [[7.6, 0, 0], [0, 7.6, 0], [0, 0, 3.57]], "born_charges_e": [{"site": "Sr", "mean": 2.78, "tensor": [[2.3, 0, 0], [0, 2.3, 0], [0, 0, 3.74]]}, {"site": "Cr", "mean": 3.38, "tensor": [[4.36, 0, 0], [0, 4.36, 0], [0, 0, 1.42]]}, {"site": "Ir", "mean": 5.01, "tensor": [[6.04, 0, 0], [0, 6.04, 0], [0, 0, 2.93]]}, {"site": "O", "mean": -1.86, "tensor": [[-0.88, -0.26, 0.11], [-0.19, -3.35, 0.19], [0.54, 0.22, -1.35]]}], "infrared_active_frequencies_cm-1": [122, 138, 184, 232, 261, 304, 343, 437, 489, 491, 572, 610, 638], "permittivity_that_each_adds": [1.38, 1.14, 0.04, 0.07, 0.1, 0.62, 0.36, 0.76, 0.08, 1.68, 0.07, 0.26, 0.22], "other_optical_frequencies_cm-1": [305, 584, 698], "highest_polar_longitudinal_frequency_cm-1": 681}, "ground_state": {"method": "r²SCAN", "program": "dft", "energy_above_hull_meV_per_atom": 193, "magnetic_order": "antiferromagnetic"}, "notes_on_the_results": {"notes": ["For one entry of the Born tensor of the site Cr, r²SCAN+U, on its own structure, gives 4.36 e and HSE06 gives 7.05 e. So large a difference is rare in our runs, and either calculation's Born charges may be far off, as may any figure that rests on them.", "In r²SCAN the gap is under 0.3 eV, so the crystal was relaxed again in r²SCAN+U, with a U of 1 eV on Cr. These results are for that crystal, and the structure that is given is the one from which it began. The new cell is 0.4% larger, and its gap on the k-mesh is 0.41 eV.", "Of the 6.78 that the ions add to the mean permittivity, 1.68 comes from the vibration at 491 cm⁻¹ (kinetic energy 91% O), 1.38 from that at 122 cm⁻¹ (79% Sr and 13% Ir) and 1.14 from that at 138 cm⁻¹ (67% Sr and 24% O). The polar vibrations' mean frequency, weighted by what each adds and taken over inverse squares, is 194 cm⁻¹.", "The lowest optical vibration's kinetic energy is 79% Sr and 13% Ir, and the highest one's 100% O.", "Where the gap without exact exchange is narrow or closed, as it is here, HSE06's electronic permittivity can be far off.", "A comparison in PBEsol, with a U of 2.8 eV on Cr and 2.5 eV on Ir, on the crystal relaxed again, gave no result. In PBEsol+U the least direct gap is only 0.24 eV, under our limit of 0.3 eV, below which the response to a field may not be converged. That relaxation, and any run in PBEsol with phonons or Berry phases, count in this record's times, but not in its values.", "The remaining notes are on the crystal's structure and ground state.", "In its magnetic order, a distortion strains the crystal by up to 1.3% and shifts atoms by up to 0.05 Å, which is averaged out in the structure that is given.", "The ground state's band edges weren't searched for again with spin–orbit coupling, so its gap with that may be too wide.", "Without a U, the gap in r²SCAN of a compound with moments on an open d shell can be several times too narrow."]}, "run_times": {"this_property": ["r²SCAN+U single point, 7 runs (36 atoms, spin-polarised): from 25 s (24 k-points) to 2.2 min (96 k-points) on 16 vCPUs, summing to 5.6 min.", "r²SCAN+U search for the lowest filling of the orbitals (36 atoms, 9 k-points, spin-polarised, light settings): 5.8 min on 4 vCPUs (Intel Xeon).", "r²SCAN+U relaxation (36 atoms, 40 k-points, spin-polarised, 8 steps): 2.4 min on 16 vCPUs (Intel Xeon).", "r²SCAN+U single point with band energies, 2 runs (36 atoms, 96 k-points, spin-polarised): 68 s (bands at 34 k-points) and 84 s (bands at 90 k-points) on 16 vCPUs (AMD EPYC).", "r²SCAN+U finite-difference Γ-point phonons with their ground state (36 atoms, 96 k-points, spin-polarised): 79 min on 16 vCPUs (AMD EPYC).", "r²SCAN+U single point with Berry-phase polarisation, 55 runs (36 atoms, 200 k-points, spin-polarised): 1.9 to 14 min each on 16 vCPUs, summing to 4.5 h.", "HSE06 single point (36 atoms, 15 k-points, spin-polarised): 6.9 min on 16 vCPUs (AMD EPYC).", "HSE06 DFPT permittivity and Born charges with their ground state (36 atoms, 15 k-points, further k-points of its own for the field's response, spin-polarised): 22 min on 32 vCPUs (Intel Xeon).", "PBEsol+U single point, 8 runs (36 atoms, spin-polarised): from 14 s (25 k-points) to 68 s (96 k-points) on 16 vCPUs, summing to 5.2 min.", "PBEsol+U search for the lowest filling of the orbitals (36 atoms, 9 k-points, spin-polarised, light settings): 5.7 min on 4 vCPUs (Intel Xeon).", "PBEsol+U relaxation (36 atoms, 40 k-points, spin-polarised, 9 steps): 1.9 min on 16 vCPUs (Intel Xeon).", "PBEsol+U single point with band energies, 2 runs (36 atoms, 96 k-points, spin-polarised): 58 s (bands at 78 k-points) and 1.9 min (bands at 21 k-points) on 16 vCPUs.", "Together these used 114 vCPU-hours."]}}